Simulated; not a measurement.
{"formula": "MgZn5Ga6", "space_group": "P2/m", "property": "Bader charges", "method": {"name": "r²SCAN, with Bader's analysis of the density", "program": "our DFT code", "known_error": "In our tests on over 100 crystals, our DFT code's and VASP's mean charges of an element differed by 0.01 e in the median, and by about 0.3 e at most, in perchlorates, where our DFT code's match a calculation with all the electrons."}, "notes": ["Sites are numbered by element in the order of the structure's list, and are given only where an element's atoms differ by 0.05 e or more.", "A Bader charge is not an oxidation state: in a salt it's usually smaller, and in an alloy it also counts how the atoms share the space.", "Our own script averages the atoms' charges, and gives any maximum of the density on a bond between two like atoms of a non-metal or metalloid to those atoms.", "Electrons between the atoms, as in an electride, count as an atom's unless the density has a maximum there."], "structure": {"cell": {"a": 4.842, "b": 5.751, "c": 7.001, "beta": 89.67}, "sites": [["Mg", "1a", 0, 0, 0], ["Zn", "1b", 0, 0.5, 0], ["Zn", "2m", 0.3407, 0, 0.6615], ["Zn", "2n", 0.3327, 0.5, 0.6659], ["Ga", "2j", 0.5, 0.2563, 0], ["Ga", "4o", 0.1658, 0.2534, 0.3365]], "relaxed_in": "r²SCAN", "starting_structure": "a calculated one from the Alexandria database"}, "values": {"mean_charges_e": {"Mg": 1.57, "Zn": 0.0, "Ga": -0.26}, "charges_of_unlike_sites_e": {"Zn1": -0.1, "Zn2": -0.04, "Zn3": 0.09, "Ga1": -0.37, "Ga2": -0.21}, "mean_basin_volumes_Å3": {"Mg": 6.0, "Zn": 15.6, "Ga": 18.5}}, "ground_state": {"method": "r²SCAN", "program": "our DFT code", "energy_above_hull_meV_per_atom": 109, "magnetic_order": "none"}, "run_times": {"this_property": ["Our DFT code, r²SCAN single point with Bader charges (12 atoms, 420 k-points): 16 s on 16 vCPUs (AMD EPYC)."]}}